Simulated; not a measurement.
{"formula": "Y3Al5O12", "space_group": "Ia-3d", "property": "a dopant's or impurity's charge states, levels and formation energy", "of": {"defect": "Pd on Al's site", "site": ["Al", "16a", 0, 0, 0]}, "series": ["Guests on Al's site in Y3Al5O12 (Ia-3d)", "Pd on Al's site in different crystals"], "results": {"r²SCAN": {"method": {"name": "r²SCAN supercell at one k-point, searched from several starting structures in PBEsol, corrected for its size, and set against HSE06's band edges, with the energies of the states that are stable or nearly so from a larger supercell of 160 atoms", "program": "VASP 6.6.1 for the supercells and the alignment of the band edges, and our DFT code for the host's permittivities, gap in HSE06 and competing phases, with our own scripts for the search, the relaxations and the size correction", "known_error": "As it's run here, against 33 measured levels of 4d and 5d metals on a site (21 in Si or Ge), this method was 0.18 eV off on average, or 14% of the gap (35% at worst), and mostly too high, where guessing mid-gap is 26% off. Any that it didn't find in the gap (5) count as at its edge. That passed our mark. The tests of the method as it's run here weren't blind: the calculation, and our rules for which values count, were refined after results on those cases had been seen, though nothing was fitted to them. Formation energies were checked only for 8 interstitial 3d metals in Si, and were 0.43 eV (16%) from measured ones on average, and mostly too low.", "formation_energies": "They are VASP's, all lowered by 0.10 eV, which is our DFT code's difference from it on single points at a charge of 0, each with its own elements. That is because VASP's PAW files here are lighter."}, "values": {"host_band_gap_in_HSE06_eV": 6.25, "stable_charges": [1, 0, -1, -2, -3], "transition_levels": [{"charges": "+1/0", "above_valence_band_eV": 3.04, "below_conduction_band_eV": 3.21}, {"charges": "0/-1", "above_valence_band_eV": 3.55, "below_conduction_band_eV": 2.7}, {"charges": "-1/-2", "above_valence_band_eV": 5.38, "below_conduction_band_eV": 0.87}, {"charges": "-2/-3", "above_valence_band_eV": 5.42, "below_conduction_band_eV": 0.83}], "formation_energy_with_fermi_level_at_valence_band_top_eV": {"+2": -1.18, "+1": -1.64, "0": 1.4, "-1": 4.95, "-2": 10.33, "-3": 15.75}, "formation_energy_with_fermi_level_in_mid_gap_eV": 1.4, "growth_for_these_energies": {"favours_the_defect": "most", "chemical_potentials_from_elements_at_0_K_eV": {"Pd": -0.11, "Al": -6.85}, "in_equilibrium_with": ["O₂ gas at 1000 K and 1 bar", "solid YPd₂O₄ from the Materials Project", "solid YAlO₃ from the Materials Project"]}, "unpaired_electrons": {"+1": 0, "0": 1, "-1": 2, "-2": 1, "-3": 0}, "capture_of_a_carrier": {"charge_before": 1, "captures": "electron", "zero_phonon_line_eV": 3.21, "relaxation_energy_eV": 1.27, "mean_phonon_energy_meV": 70, "huang_rhys_factor": 18.1, "classical_barrier_to_nonradiative_capture_eV": 0.75, "emission_peak_if_radiative_eV": 1.95, "emission_width_at_300_K_eV": 0.75}}, "bader_charges": {"method": "Bader's partition of r²SCAN's density in our DFT code, on VASP's structures and spins, in units of e. They are usually much smaller than formal charges.", "by_the_cell's_charge": {"+1": {"guest": 1.56, "atom_that_it_replaces": 2.61, "nearest_neighbours": [{"element": "O", "count": 6, "mean_charge": -1.35, "in_the_perfect_crystal": -1.64}]}, "0": {"guest": 1.31, "atom_that_it_replaces": 2.61, "nearest_neighbours": [{"element": "O", "count": 6, "mean_charge": -1.43, "in_the_perfect_crystal": -1.64}]}, "−1": {"guest": 1.04, "atom_that_it_replaces": 2.61, "nearest_neighbours": [{"element": "O", "count": 6, "mean_charge": -1.5, "in_the_perfect_crystal": -1.64}]}, "−2": {"guest": 0.56, "atom_that_it_replaces": 2.61, "nearest_neighbours": [{"element": "O", "count": 6, "mean_charge": -1.54, "in_the_perfect_crystal": -1.64}]}, "−3": {"guest": -0.11, "atom_that_it_replaces": 2.61, "nearest_neighbours": [{"element": "Al", "count": 1, "mean_charge": 2.54, "in_the_perfect_crystal": 2.57}, {"element": "O", "count": 3, "mean_charge": -1.49, "in_the_perfect_crystal": -1.64}]}}}, "second_code": {"method": "Our DFT code repeated the stable states in r²SCAN as single points on VASP's structures and spins, with its own PAW files and its own energies of the elements. It then searched each for a lower electronic state, with the spin free and the atoms held. The structures, the band edges, any change in a larger supercell and any hydrogen-like estimate are taken from the first calculation, so those aren't checked.", "levels_above_valence_band": {"(+1/0)": {"VASP_eV": 3.04, "dft_eV": 3.04, "difference_as_percent_of_the_gap": 0.1}, "(0/−1)": {"VASP_eV": 3.55, "dft_eV": 3.52, "difference_as_percent_of_the_gap": -0.4}, "(−1/−2)": {"VASP_eV": 5.38, "dft_eV": 5.36, "difference_as_percent_of_the_gap": -0.3}, "(−2/−3)": {"VASP_eV": 5.42, "dft_eV": 5.43, "difference_as_percent_of_the_gap": 0.2}}, "formation_energy_from_the_elements_in_mid_gap": {"VASP_eV": 8.23, "dft_eV": 8.13, "difference_as_percent": -1.2}, "search_by_charge": {"+1": "It found no state more than 0.05 eV lower.", "0": "It found no state more than 0.05 eV lower.", "−1": "It found no state more than 0.05 eV lower.", "−2": "It found no state more than 0.05 eV lower.", "−3": "It found no state more than 0.05 eV lower."}}, "g0w0": {"method": "Our DFT code ran G₀W₀ from r²SCAN, without spin–orbit coupling, on the host's own cell, with a k-mesh of 2×2×2, and on the defect's closed shells, with the supercell's 80 sites and one k-point. A closed shell's quasiparticle gives the level with the atoms held, and our own code corrects that for the cell's size, taking its charge as a point. VASP's energy of the relaxation that follows is added where an electron leaves, and subtracted where one arrives. A level that takes several electrons at once is the mean of its steps. These levels weren't converged in the cell's size or checked against measurements, and a d or f level can depend strongly on the functional from which G₀W₀ starts.", "host's_gap_eV": 7.38, "levels": {"(+1/0)": {"r²SCAN's_level_as_percent_of_HSE06's_gap": 49, "G₀W₀'s_level_above_its_valence_band_eV": 3.31, "as_percent_of_its_gap": 45, "steps": [{"from_charge": 1, "to_charge": 0, "G₀W₀'s_level_with_the_atoms_held_eV": 4.59, "r²SCAN's_relaxation_energy_eV": 1.26, "change_in_a_larger_supercell_eV": -0.02}]}, "(−2/−3)": {"r²SCAN's_level_as_percent_of_HSE06's_gap": 87, "G₀W₀'s_level_above_its_valence_band_eV": 6.01, "as_percent_of_its_gap": 81, "steps": [{"from_charge": -3, "to_charge": -2, "G₀W₀'s_level_with_the_atoms_held_eV": 4.24, "change_in_a_larger_supercell_eV": -0.13}]}}}}, "HSE06": {"method": {"name": "HSE06 supercell at one k-point, with the atoms relaxed from where r²SCAN left them after a search in PBEsol, and also from where the other hybrid did, and corrected for its size, with r²SCAN's changes of energy in a larger supercell of 160 atoms", "program": "Our DFT code, after the semilocal runs in VASP 6.6.1, with our own scripts for the search, the relaxations and the size correction", "known_error": "As it's run here, against 33 measured levels of 4d and 5d metals on a site (21 in Si or Ge), this method was 0.12 eV off on average, or 10% of the gap (32% at worst), and mostly too high, where guessing mid-gap is 26% off. Any that it didn't find in the gap (6) count as at its edge. That passed our mark. The tests of the method as it's run here weren't blind: the calculation, and our rules for which values count, were refined after results on those cases had been seen, though nothing was fitted to them."}, "values": {"host_band_gap_eV": 6.28, "stable_charges": [1, 0, -1, -2, -3], "transition_levels": [{"charges": "+1/0", "above_valence_band_eV": 2.82, "below_conduction_band_eV": 3.46}, {"charges": "0/-1", "above_valence_band_eV": 3.34, "below_conduction_band_eV": 2.94}, {"charges": "-1/-2", "above_valence_band_eV": 5.18, "below_conduction_band_eV": 1.11}, {"charges": "-2/-3", "above_valence_band_eV": 5.55, "below_conduction_band_eV": 0.74}], "capture_of_a_carrier": {"charge_before": -1, "captures": "hole", "zero_phonon_line_eV": 3.34, "relaxation_energy_eV": 1.36, "mean_phonon_energy_meV": 61, "huang_rhys_factor": 22.4, "classical_barrier_to_nonradiative_capture_eV": 0.72, "emission_peak_if_radiative_eV": 1.98, "emission_width_at_300_K_eV": 0.75}}}, "DD-RSH-CAM": {"method": {"name": "DD-RSH-CAM supercell at one k-point, with the atoms relaxed from where r²SCAN left them after a search in PBEsol, and also from where the other hybrid did, and corrected for its size, with r²SCAN's changes of energy in a larger supercell of 160 atoms", "program": "Our DFT code, after the semilocal runs in VASP 6.6.1, with our own scripts for the search, the relaxations and the size correction", "known_error": "As it's run here, against 31 measured levels of 4d and 5d metals on a site (21 in Si or Ge), this method was 0.17 eV off on average, or 13% of the gap (32% at worst), and mostly too high, where guessing mid-gap is 25% off. Any that it didn't find in the gap (6) count as at its edge. That passed our mark. It gave no value for 2 more. The tests of the method as it's run here weren't blind: the calculation, and our rules for which values count, were refined after results on those cases had been seen, though nothing was fitted to them."}, "values": {"host_band_gap_eV": 8.08, "stable_charges": [1, 0, -1, -2, -3], "further_charges_may_be_stable": true, "transition_levels": [{"charges": "+1/0", "above_valence_band_eV": 3.62, "below_conduction_band_eV": 4.46}, {"charges": "0/-1", "above_valence_band_eV": 4.0, "below_conduction_band_eV": 4.08}, {"charges": "-1/-2", "above_valence_band_eV": 6.46, "below_conduction_band_eV": 1.62}, {"charges": "-2/-3", "above_valence_band_eV": 7.26, "below_conduction_band_eV": 0.82}]}}}, "formation_energy_from_the_elements_in_mid_gap": {"about": "The guest comes from its element at 0 K, and any atom that it replaces returns to its own, so no compound limits their chemical potentials. The Fermi level is in the middle of HSE06's gap, and each method has its own lowest charge there. The elements have r²SCAN's structures and magnetic orders in each method, but for weak moments and moves worth under 0.05 eV, and any change that r²SCAN found in a larger supercell is added in each. Unless it's noted otherwise, the r²SCAN and rev-vdW-DF2 values are VASP's, shifted by our DFT code's difference from it on single points in r²SCAN. The HSE06 value comes from the same code and supercells as its levels, with no dispersion forces. The rev-vdW-DF2 value comes from single points in VASP on r²SCAN's structures and spins, at each charge within 0.5 eV of the lowest in r²SCAN. HSE06's and rev-vdW-DF2's formation energies haven't been checked against measurements. The charge in mid-gap is 0 in r²SCAN, 0 in HSE06, +1 in rev-vdW-DF2. HSE06's value rests on elemental Pd, and a hybrid is poorly suited to a metal with partly filled d bands.", "r²SCAN": {"program": "VASP, shifted towards our DFT code", "charge": 0, "energy_eV": 8.13}, "HSE06": {"program": "our DFT code", "charge": 0, "energy_eV": 7.89, "by_charge_with_fermi_level_at_valence_band_top_eV": {"+1": 5.07, "0": 7.89, "−1": 11.24, "−2": 16.41, "−3": 21.96}}, "rev-vdW-DF2": {"program": "VASP, shifted towards our DFT code", "charge": 1, "energy_eV": 8.02}, "agreement": {"on_the_sign": "they agree", "spread_eV": 0.24, "spread_as_percent_of_the_mean_size": 3}}, "explaining_quantities": {"about": "These are for the first supercell, and the charges that came out stable, except those whose energy is only an estimate. Each functional relaxes from the last one's structure, and stops once it's predicted to gain under 8 meV more (16 in r²SCAN, after its first step), so distances may be a few hundredths of an Å off its own minimum, or still the last one's. One k-point can split bonds that should be equal, by as much as 6% for a soft centre in a narrow gap, and so a splitting of that size doesn't show a real distortion. A guest's move off its site may be false too. Orbitals are Kohn–Sham ones at the supercell's one k-point, which misses the band edges, and count from that functional's own valence-band top with no correction for the cell's charge, so they aren't transition levels. The nearest atoms needn't all be bonded.", "host_band_edges_on_r²SCAN's_structure_with_the_mean_potentials_aligned": {"r²SCAN": {"valence_band_top_eV": 0.0, "conduction_band_bottom_eV": 5.12}, "HSE06": {"valence_band_top_eV": -0.83, "conduction_band_bottom_eV": 5.42}}, "host_static_permittivity_in_r²SCAN_principal_values": [11.2, 11.2, 11.2], "r²SCAN": {"moments_and_shares": "within VASP's atomic spheres", "nearest_atoms_of_the_replaced_atom_Å": {"O": [1.92, 1.92, 1.92, 1.92, 1.92, 1.92]}, "by_charge": {"+1": {"nearest_atoms_Å": {"O": [2.0, 2.0, 2.0, 2.0, 2.0, 2.0]}, "guest_off_its_site_Å": 0.0, "largest_move_of_a_host_atom_Å": 0.08, "the_cell's_moment_μB": 0, "highest_filled_orbital": {"eV": -0.03, "percent_on_the_guest": 24}, "lowest_empty_orbital": {"eV": 2.69, "percent_on_the_guest": 56}}, "0": {"nearest_atoms_Å": {"O": [2.03, 2.03, 2.03, 2.03, 2.2, 2.2]}, "guest_off_its_site_Å": 0.0, "largest_move_of_a_host_atom_Å": 0.29, "the_cell's_moment_μB": 1, "moment_on_the_guest_μB": 0.63, "highest_filled_orbital": {"eV": 2.04, "percent_on_the_guest": 54}, "lowest_empty_orbital": {"eV": 2.94, "percent_on_the_guest": 58}}, "-1": {"nearest_atoms_Å": {"O": [2.19, 2.19, 2.19, 2.19, 2.19, 2.19]}, "guest_off_its_site_Å": 0.0, "largest_move_of_a_host_atom_Å": 0.28, "the_cell's_moment_μB": 2, "moment_on_the_guest_μB": 1.38, "highest_filled_orbital": {"eV": 2.25, "percent_on_the_guest": 57}, "lowest_empty_orbital": {"eV": 4.27, "percent_on_the_guest": 73}}, "-2": {"nearest_atoms_Å": {"O": [2.22, 2.23, 2.23, 2.23, 2.47, 2.47]}, "guest_off_its_site_Å": 0.02, "largest_move_of_a_host_atom_Å": 0.58, "the_cell's_moment_μB": 1, "moment_on_the_guest_μB": 0.8, "highest_filled_orbital": {"eV": 4.02, "percent_on_the_guest": 82}, "lowest_empty_orbital": {"eV": 5.11, "percent_on_the_guest": 80}}, "-3": {"nearest_atoms_Å": {"O": [2.08, 2.45, 2.55], "Al": [2.37], "Y": [2.8]}, "guest_off_its_site_Å": 1.06, "largest_move_of_a_host_atom_Å": 0.89, "the_cell's_moment_μB": 0, "highest_filled_orbital": {"eV": 2.95, "percent_on_the_guest": 69}, "lowest_empty_orbital": {"eV": 5.55, "percent_on_the_guest": 1}}}}, "HSE06": {"moments_and_shares": "Hirshfeld's and Voronoi's, in our DFT code", "nearest_atoms_of_the_replaced_atom_Å": {"O": [1.93, 1.93, 1.92, 1.93, 1.93, 1.93]}, "by_charge": {"+1": {"nearest_atoms_Å": {"O": [1.97, 1.97, 1.97, 1.97, 1.98, 1.98]}, "guest_off_its_site_Å": 0.0, "largest_move_of_a_host_atom_Å": 0.06, "the_cell's_moment_μB": 0, "highest_filled_orbital": {"eV": -0.11, "percent_on_the_guest": 10}, "lowest_empty_orbital": {"eV": 4.18, "percent_on_the_guest": 48}}, "0": {"nearest_atoms_Å": {"O": [2.01, 2.01, 2.01, 2.01, 2.18, 2.18]}, "guest_off_its_site_Å": 0.0, "largest_move_of_a_host_atom_Å": 0.27, "the_cell's_moment_μB": 1, "moment_on_the_guest_μB": 0.63, "highest_filled_orbital": {"eV": 1.95, "percent_on_the_guest": 42}, "lowest_empty_orbital": {"eV": 4.51, "percent_on_the_guest": 52}}, "-1": {"nearest_atoms_Å": {"O": [2.17, 2.17, 2.17, 2.17, 2.17, 2.17]}, "guest_off_its_site_Å": 0.0, "largest_move_of_a_host_atom_Å": 0.27, "the_cell's_moment_μB": 2, "moment_on_the_guest_μB": 1.4, "highest_filled_orbital": {"eV": 2.17, "percent_on_the_guest": 46}, "lowest_empty_orbital": {"eV": 5.82, "percent_on_the_guest": 65}}, "-2": {"nearest_atoms_Å": {"O": [2.22, 2.22, 2.22, 2.22, 2.45, 2.45]}, "guest_off_its_site_Å": 0.01, "largest_move_of_a_host_atom_Å": 0.55, "the_cell's_moment_μB": 1, "moment_on_the_guest_μB": 0.79, "highest_filled_orbital": {"eV": 3.86, "percent_on_the_guest": 71}, "lowest_empty_orbital": {"eV": 6.62, "percent_on_the_guest": 2}}, "-3": {"nearest_atoms_Å": {"O": [2.07, 2.45, 2.55], "Al": [2.39], "Y": [2.81]}, "guest_off_its_site_Å": 1.05, "largest_move_of_a_host_atom_Å": 0.86, "the_cell's_moment_μB": 0, "highest_filled_orbital": {"eV": 3.22, "percent_on_the_guest": 60}, "lowest_empty_orbital": {"eV": 6.71, "percent_on_the_guest": 1}}}}, "DD-RSH-CAM": {"moments_and_shares": "Hirshfeld's and Voronoi's, in our DFT code", "nearest_atoms_of_the_replaced_atom_Å": {"O": [1.92, 1.92, 1.92, 1.92, 1.92, 1.92]}, "by_charge": {"+3": {"is_settled": false, "nearest_atoms_Å": {"O": [1.96, 1.96, 1.96, 1.96, 1.97, 1.99]}, "guest_off_its_site_Å": 0.01, "largest_move_of_a_host_atom_Å": 0.2, "the_cell's_moment_μB": 2, "moment_on_the_guest_μB": 0.0, "highest_filled_orbital": {"eV": -0.02, "percent_on_the_guest": 0}, "lowest_empty_orbital": {"eV": 3.98, "percent_on_the_guest": 0}}, "+1": {"nearest_atoms_Å": {"O": [1.96, 1.96, 1.96, 1.96, 1.96, 1.96]}, "guest_off_its_site_Å": 0.0, "largest_move_of_a_host_atom_Å": 0.07, "the_cell's_moment_μB": 0, "highest_filled_orbital": {"eV": -0.16, "percent_on_the_guest": 0}, "lowest_empty_orbital": {"eV": 6.23, "percent_on_the_guest": 49}}, "0": {"nearest_atoms_Å": {"O": [2.01, 2.01, 2.01, 2.01, 2.19, 2.19]}, "guest_off_its_site_Å": 0.0, "largest_move_of_a_host_atom_Å": 0.28, "the_cell's_moment_μB": 1, "moment_on_the_guest_μB": 0.68, "highest_filled_orbital": {"eV": 1.54, "percent_on_the_guest": 34}, "lowest_empty_orbital": {"eV": 6.32, "percent_on_the_guest": 54}}, "-1": {"nearest_atoms_Å": {"O": [2.17, 2.17, 2.17, 2.17, 2.17, 2.17]}, "guest_off_its_site_Å": 0.0, "largest_move_of_a_host_atom_Å": 0.27, "the_cell's_moment_μB": 2, "moment_on_the_guest_μB": 1.49, "highest_filled_orbital": {"eV": 1.75, "percent_on_the_guest": 37}, "lowest_empty_orbital": {"eV": 8.3, "percent_on_the_guest": 34}}, "-2": {"nearest_atoms_Å": {"O": [2.24, 2.24, 2.24, 2.24, 2.44, 2.44]}, "guest_off_its_site_Å": 0.0, "largest_move_of_a_host_atom_Å": 0.55, "the_cell's_moment_μB": 1, "moment_on_the_guest_μB": 0.83, "highest_filled_orbital": {"eV": 3.82, "percent_on_the_guest": 69}, "lowest_empty_orbital": {"eV": 8.43, "percent_on_the_guest": 0}}, "-3": {"nearest_atoms_Å": {"O": [2.07, 2.49, 2.58], "Al": [2.4], "Y": [2.8]}, "guest_off_its_site_Å": 1.06, "largest_move_of_a_host_atom_Å": 0.85, "the_cell's_moment_μB": 0, "highest_filled_orbital": {"eV": 3.61, "percent_on_the_guest": 61}, "lowest_empty_orbital": {"eV": 8.52, "percent_on_the_guest": 1}}}}}, "structure": {"host": {"relaxed_in": "r²SCAN", "relaxed_by": "our DFT code", "cell": {"a": 12.01}, "sites": [["Y", "24c", 0.125, 0, 0.25], ["Al", "16a", 0, 0, 0], ["Al", "24d", 0.375, 0, 0.25], ["O", "96h", 0.0307, 0.0504, 0.649]], "starting_structure": "a measured one from the Crystallography Open Database"}, "defect_in_r²SCAN": {"supercell_vectors_Å": [[6.005, 6.005, -6.005], [6.005, 6.005, 6.005], [6.005, -6.005, -6.005]], "the_16_nearest_atoms_from_the_guest_by_charge_Å": {"+1": [["O", 0.37, -0.65, -1.85], ["O", -1.85, 0.37, -0.65], ["O", 1.85, -0.36, 0.65], ["O", -0.65, -1.85, 0.37], ["O", 0.65, 1.85, -0.37], ["O", -0.36, 0.65, 1.85], ["Al", -1.52, -0.02, 3.04], ["Al", 3.04, -1.52, -0.02], ["Al", 0.02, -3.04, 1.53], ["Al", 1.52, 0.02, -3.04], ["Al", -3.04, 1.53, 0.02], ["Al", -0.02, 3.04, -1.52], ["Y", -1.52, -0.01, -3.06], ["Y", -3.06, -1.52, -0.01], ["Y", -0.01, -3.06, -1.52], ["Y", 3.06, 1.52, 0.02]], "0": [["O", 1.88, -0.37, 0.69], ["O", -0.68, -1.88, 0.37], ["O", -1.88, 0.38, -0.69], ["O", 0.68, 1.88, -0.37], ["O", 0.37, -0.77, -2.02], ["O", -0.38, 0.78, 2.02], ["Y", 3.03, 1.51, 0.01], ["Y", -3.03, -1.51, -0.01], ["Y", -0.01, -3.02, -1.53], ["Y", 0.01, 3.02, 1.53], ["Y", -1.5, -0.03, -3.05], ["Y", 1.5, 0.03, 3.05], ["Al", 3.04, -1.52, -0.01], ["Al", -3.04, 1.52, 0.01], ["Al", 0.01, -3.04, 1.52], ["Al", -0.01, 3.04, -1.52]], "-1": [["O", 2.01, -0.38, 0.78], ["O", 0.38, -0.78, -2.01], ["O", -0.78, -2.01, 0.39], ["O", -2.01, 0.39, -0.78], ["O", 0.78, 2.01, -0.39], ["O", -0.38, 0.78, 2.01], ["Y", 3.01, 1.5, 0.02], ["Y", -3.01, -1.49, -0.02], ["Y", -0.02, -3.01, -1.5], ["Y", 0.02, 3.01, 1.49], ["Y", -1.5, -0.02, -3.01], ["Y", 1.5, 0.02, 3.01], ["Al", 3.08, -1.52, 0.01], ["Al", -3.08, 1.52, -0.01], ["Al", 1.52, -0.01, -3.08], ["Al", -1.52, 0.02, 3.08]], "-2": [["O", -0.4, 0.8, 2.03], ["O", -2.04, 0.38, -0.81], ["O", 2.04, -0.41, 0.79], ["O", 0.4, -0.82, -2.04], ["O", -0.93, -2.25, 0.39], ["O", 0.94, 2.24, -0.42], ["Y", 0.03, 2.97, 1.45], ["Y", 1.49, 0.01, 2.96], ["Y", -1.49, -0.03, -2.98], ["Y", 2.98, 1.48, 0.01], ["Y", -0.03, -2.99, -1.48], ["Y", -2.98, -1.51, -0.03], ["Al", -1.52, 0.0, 3.08], ["Al", -3.09, 1.51, -0.03], ["Al", 1.52, -0.03, -3.09], ["Al", 3.09, -1.53, 0.01]], "-3": [["O", 1.39, 1.52, 0.12], ["O", -1.96, -0.61, -0.35], ["Al", 0.17, 2.13, -1.03], ["O", 0.58, -1.79, -1.56], ["O", -0.24, -0.13, 2.54], ["Y", 0.17, 2.02, 1.93], ["O", 2.2, -1.27, 1.26], ["O", -1.07, 1.62, -2.23], ["Y", -1.3, -0.95, -2.49], ["Al", -2.9, 0.59, 0.47], ["O", -0.62, -2.92, 0.88], ["Al", 1.68, -0.93, -2.56], ["O", -2.31, 1.71, 1.71], ["Y", 3.25, 0.58, 0.59], ["O", -0.53, 3.35, 0.1], ["O", 2.81, 0.28, -1.94]]}}}, "notes": {"on all the methods": ["Charges from +3 to −3 were calculated, in a supercell of 80 atoms whose images lie 10.4 Å apart. There, at one mean-value k-point, away from Γ, VASP relaxed 89 defect structures with PBEsol, and then, with r²SCAN, the best at each charge that the defect held. A relaxation stops, often at its first step in the second functional, once it is predicted to gain under 4 meV more in the first or 8 meV in the second (16 after its first step), and that gain is counted. One that runs out of steps may have up to 50 meV left. The size correction (after Kumagai and Oba) uses a static permittivity of 11.2. Of the structures in PBEsol, 24 began from random distortions on the reported site, at charges of +2, +1, 0, −1, −2 and −3. Where PBEsol left other forms near the best there, the lowest few were relaxed in r²SCAN too. Last, four in PBEsol began from the best structure of a nearby charge. That stage found no clearly lower state that is counted. Each of two sites of Al had its own search through the charges. The numbers here are for the site Al1, on which the defect costs least in r²SCAN, to within 0.05 eV, at a charge of 0.", "The levels on the other site are only for information, and are from r²SCAN's energies in the first supercell, counted from HSE06's valence-band top. On Al2 it costs 1.01 eV more in mid-gap, and has (+3/+2) at 0.11 eV; (+2/+1) at 0.94 eV; (+1/0) at 1.69 eV; (0/−1) at 2.87 eV; (−1/−2) at 4.29 eV; (−2/−3) at 5.54 eV.", "Only the nearest neighbours are listed, so longer bonds may be left out.", "An element's sites are numbered in the order in which the structure lists them.", "Every value leaves out spin–orbit coupling, which in r²SCAN hardly changes the host's gap.", "The host was relaxed with its symmetry kept. On a coarser k-mesh that both codes took, VASP's gap with the supercell's PAW files differs from our DFT code's in HSE06 by +0.012 eV (+0.2%).", "DD-RSH-CAM's share of exact exchange comes from the electronic permittivity in r²SCAN, and wasn't made self-consistent. Fitted to the screening in the random-phase approximation on r²SCAN's bands, its inverse range is 1.45 Å⁻¹.", "The search can still miss a lower structure. In 91 settled defects of a random sample, twelve further random starting structures at each charge that they held lowered the least energy at some Fermi level by over 0.1 eV in 11, in r²SCAN's first supercell. The median of those falls was 0.4 eV (17% of the gap), and the largest 1.9 eV. Counting unstable charges too, 27 of 424 states fell by over 0.1 eV. This record's values include no such further random structures.", "To scale any error here, 0.1 eV is 1.6% of this crystal's gap in HSE06. The tests and other runs of ours that the methods' notes cite mostly used earlier builds of the programs."], "on r²SCAN": ["Aligned by the mean electrostatic potential, HSE06's valence-band top lies 0.83 eV below r²SCAN's, and its conduction-band bottom 0.31 eV above r²SCAN's, whose gap is 5.12 eV with the supercell's settings. Unless it is said below, a deep level stays put while those edges move, so its depth changes by that edge's shift.", "With r²SCAN, VASP also relaxed the states that are stable or nearly so in a larger supercell, of 160 atoms whose images lie 12.0 Å apart, and corrected them likewise. That changed their energies by −0.01 eV at +1, −0.03 eV at 0, −0.07 eV at −1, −0.18 eV at −2 and −0.31 eV at −3. The results include those changes, while the structures and the relaxation that follows a capture are the first cell's. Any other charge takes the change of the nearest one that was repeated. Counting from the valence-band top, the first cell alone gave (+1/0) at 3.06 eV; (0/−1) at 3.59 eV; (−1/−2) at 5.49 eV; (−2/−3) at 5.55 eV. A still larger cell might move (−1/−2) and (−2/−3) by up to as much again, either way.", "At a charge of −1, with two unpaired electrons and 71% of the atoms' spin on one Pd, it has 6 O at 2.19 Å, where Al had 6 O at 1.92 Å. At a charge of −2, with one unpaired electron and 78% of the atoms' spin on one Pd, it has 6 O at 2.22 to 2.47 Å, where Al had 6 O at 1.92 Å. At a charge of 0, with one unpaired electron and 66% of the atoms' spin on one Pd, it has 6 O at 2.03 to 2.20 Å, where Al had 6 O at 1.92 Å. At a charge of +1, it has 6 O at 2.00 Å, where Al had 6 O at 1.92 Å.", "At a charge of +1 the defect can capture an electron from the conduction-band bottom, which frees 3.21 eV. The atoms then move, by 1.7 amu^½ Å in mass-weighted distance, and give 1.27 eV to phonons, so the emission peaks at 1.95 eV. Of that relaxation, 0.41 eV is the correction for the cell's size, mostly for the ions' polarisation beyond it. The motion and its forces are only those within the cell. By the forces that set off that motion, the phonons' mean energy is 70 meV, and so the Huang–Rhys factor is 18. That makes the band 0.70 eV wide at half its height in the cold, and 0.75 eV at 300 K. The two states' parabolas cross 0.75 eV up, which is the classical barrier to capture without light. Any error in HSE06's gap passes into these energies. Stiff modes rule the phonons' mean energy, so the Huang–Rhys factor is a lower bound. This isn't the light of a transition within Pd's own d or f shells, which wasn't calculated. The electron is taken from its band's edge, though by this method it first traps itself in this crystal, by perhaps 0.25 eV, which would lower the zero-phonon line by as much. In our tests of an earlier version of this method in GaN, emission peaks were 0.15 to 0.9 eV too low, or 4 to 26% of its gap.", "Where Pd has a partly filled d or f shell, its levels are less sure, since r²SCAN misplaces such a shell.", "With the Fermi level at the valence-band top, the formation energy is −0.43 eV at a charge of +3. By these runs that charge is never stable, and in a larger cell the defect may not keep it.", "O₂ is taken as no richer than at 1000 K and 1 bar, and all else is at 0 K. With the Fermi level less than 1.64 eV above the valence-band top, or less than 1.31 eV below the conduction-band bottom, its energy is below zero, so it would form until it had pushed the Fermi level back.", "At a charge of +2, where it isn't stable, the last carriers may be the band's own, which only so small a cell holds near the defect. The charge −2 is stable by only 0.02 eV, which is within this method's error, so it may not be stable at all. HSE06 often makes so wide a gap too narrow, by a few tenths of an eV or, in the widest, by over 2 eV, so levels may lie further from one edge or both than is given, and one just inside the true gap may be missed. The edges' error also passes into the formation energies of charged states, and of those with a shallow or localised carrier.", "The chemical potentials rest on energies at 0 K in r²SCAN, by our DFT code, of the elements, the host and any competing phases, each relaxed within its symmetry and searched for lower magnetic states in small cells. Those phases were picked from lists of known and predicted crystals by earlier calculations and learned potentials' estimates, so one may have been missed. Unmeasured cells that seem to be only the host with a little of the guest weren't counted."], "on HSE06": ["Our DFT code then relaxed the perfect cell and nine of the defect's structures in HSE06, on the same lattice. The perfect cell's atoms moved by up to 0.01 Å, which gained 0.02 eV, and the defect's structures were given the same moves beforehand. The valence-band top and the gap of 6.28 eV are HSE06's by our DFT code for the crystal's own cell, whose atoms were relaxed likewise, but on a k-mesh and with its symmetry kept. That widened the gap by 0.03 eV.", "At each structure's end our DFT code searched for a lower electronic state, with the net spin free. The atoms were held in that search, so it can miss a state that is lower only once they have moved. For the states that count it found none more than 0.03 eV lower.", "At a charge of +3 the defect was also relaxed from the structure and spin that it has in DD-RSH-CAM, which gave the state that counts, whose gain on relaxing is from there. At a charge of +2 the defect was also relaxed from the structure and spin that it has in DD-RSH-CAM, which gave the state that counts, whose gain on relaxing is from there.", "With r²SCAN, VASP also relaxed the states that are stable or nearly so in a larger supercell, of 160 atoms whose images lie 12.0 Å apart, and corrected them likewise. That changed their energies by −0.01 eV at +1, −0.03 eV at 0, −0.07 eV at −1, −0.18 eV at −2 and −0.31 eV at −3. HSE06 wasn't run in that cell, and its energies at those charges are given the same changes. A still larger cell might move a level by up to as much again, either way. Any other charge takes the change of the nearest one that was repeated.", "As the Fermi level rises through the gap, the defect's charge goes from +1 to 0, then −1, then −2, then −3. (+1/0) lies 2.82 eV above the valence-band top and 3.46 eV below the conduction-band bottom. (0/−1) lies 3.34 eV above the valence-band top and 2.94 eV below the conduction-band bottom. (−1/−2) lies 5.18 eV above the valence-band top and 1.11 eV below the conduction-band bottom. (−2/−3) lies 5.55 eV above the valence-band top and 0.74 eV below the conduction-band bottom.", "Counting from the valence-band top, the study from r²SCAN's energies, in HSE06's gap of 6.25 eV on r²SCAN's structure, has (+1/0) at 3.04 eV; (0/−1) at 3.55 eV; (−1/−2) at 5.38 eV; (−2/−3) at 5.42 eV.", "At a charge of −1, with two unpaired electrons and 70% of the atoms' spin on one Pd, it has 6 O at 2.17 Å, where Al had 6 O at 1.93 Å. At a charge of 0, with one unpaired electron and 63% of the atoms' spin on one Pd, it has 6 O at 2.01 to 2.18 Å, where Al had 6 O at 1.93 Å. At a charge of −2, with one unpaired electron and 77% of the atoms' spin on one Pd, it has 6 O at 2.22 to 2.45 Å, where Al had 6 O at 1.93 Å. At a charge of +1, it has 6 O at 1.98 Å, where Al had 6 O at 1.93 Å.", "The defect's own relaxation in HSE06 gained 0.21 eV at +3, 0.16 eV at +2, 0.04 eV at +1, 0.03 eV at 0, 0.02 eV at −1, 0.01 eV at −2 and 0.02 eV at −3.", "At a charge of −1 the defect can capture a hole from the valence-band top, which frees 3.34 eV. The atoms then move, by 1.8 amu^½ Å in mass-weighted distance, and give 1.36 eV to phonons, so the emission peaks at 1.98 eV. Of that relaxation, 0.41 eV is the correction for the cell's size, mostly for the ions' polarisation beyond it. The motion and its forces are only those within the cell. By the forces that set off that motion, the phonons' mean energy is 61 meV, and so the Huang–Rhys factor is 22. That makes the band 0.68 eV wide at half its height in the cold, and 0.75 eV at 300 K. The two states' parabolas cross 0.72 eV up, which is the classical barrier to capture without light. Any error in HSE06's gap passes into these energies. Stiff modes rule the phonons' mean energy, so the Huang–Rhys factor is a lower bound. This isn't the light of a transition within Pd's own d or f shells, which wasn't calculated. This hybrid's light, as it's calculated here, wasn't checked against measurement.", "Where Pd has a partly filled d or f shell, its levels are less sure, since its starting structures and spins come from semilocal functionals, and a hybrid too can misplace such a shell.", "HSE06 often makes so wide a gap too narrow, by a few tenths of an eV or, in the widest, by over 2 eV, so levels may lie further from one edge or both than is given, and one just inside the true gap may be missed."], "on DD-RSH-CAM": ["Our DFT code then relaxed the perfect cell and nine of the defect's structures in DD-RSH-CAM, on the same lattice. The perfect cell's atoms moved by up to 0.02 Å, which gained 0.08 eV, and the defect's structures were given the same moves beforehand. The valence-band top and the gap of 8.08 eV are DD-RSH-CAM's by our DFT code for the crystal's own cell, whose atoms were relaxed likewise, but on a k-mesh and with its symmetry kept. That widened the gap by 0.01 eV. DD-RSH-CAM's share of exact exchange falls from 100% at short range to 29% at long range, which is the inverse of the crystal's electronic permittivity, and is half way between at 0.3 Å.", "A charge of +3 isn't counted, since its last carriers may belong to the host, and stay near the defect only in so small a cell. But it may be a real state of the defect.", "At each structure's end our DFT code searched for a lower electronic state, with the net spin free. The atoms were held in that search, so it can miss a state that is lower only once they have moved. At a charge of +3 the state that counts is that search's, with two unpaired electrons, and lies 2.35 eV below the state with no net spin from which the search began, which is part of its gain on relaxing.", "At a charge of +3 the defect was also relaxed from the structure and spin that it has in HSE06, which gave no clearly lower state that it holds tightly. At a charge of +2 the defect was also relaxed from the structure and spin that it has in HSE06, which gave no clearly lower state that it holds tightly.", "With r²SCAN, VASP also relaxed the states that are stable or nearly so in a larger supercell, of 160 atoms whose images lie 12.0 Å apart, and corrected them likewise. That changed their energies by −0.01 eV at +1, −0.03 eV at 0, −0.07 eV at −1, −0.18 eV at −2 and −0.31 eV at −3. DD-RSH-CAM wasn't run in that cell, and its energies at those charges are given the same changes. A still larger cell might move a level by up to as much again, either way. Any other charge takes the change of the nearest one that was repeated.", "As the Fermi level rises through the gap, the defect's charge seems to go from +3 to +1, then 0, then −1, then −2, then −3. (+3/+1) isn't settled, and came out 1.20 eV above the valence-band top and 6.88 eV below the conduction-band bottom.", "Counting from the valence-band top, the study from r²SCAN's energies, in HSE06's gap of 6.3 eV, has (+1/0) at 3.04 eV; (0/−1) at 3.55 eV; (−1/−2) at 5.38 eV; (−2/−3) at 5.42 eV. That puts (+1/0) 3.21 eV, (0/−1) 2.70 eV, (−1/−2) 0.87 eV and (−2/−3) 0.83 eV below HSE06's conduction-band bottom.", "At a charge of −1, with two unpaired electrons and 74% of the atoms' spin on one Pd, it has 6 O at 2.17 Å, where Al had 6 O at 1.92 Å. At a charge of 0, with one unpaired electron and 68% of the atoms' spin on one Pd, it has 6 O at 2.01 to 2.19 Å, where Al had 6 O at 1.92 Å. At a charge of −2, with one unpaired electron and 80% of the atoms' spin on one Pd, it has 6 O at 2.24 to 2.44 Å, where Al had 6 O at 1.92 Å. At a charge of +1, it has 6 O at 1.96 Å, where Al had 6 O at 1.92 Å.", "The defect's own relaxation in DD-RSH-CAM gained 2.44 eV at +3, 0.61 eV at +2, 0.09 eV at +1, 0.05 eV at 0, 0.02 eV at −1, 0.03 eV at −2 and 0.07 eV at −3.", "Of that relaxation, 0.44 eV is the correction for the cell's size, mostly for the ions' polarisation beyond it. The motion and its forces are only those within the cell. By the forces that set off that motion, the phonons' mean energy is 80 meV, and so the Huang–Rhys factor is 20. That makes the band 0.84 eV wide at half its height in the cold, and 0.88 eV at 300 K. The two states' parabolas cross 0.98 eV up, which is the classical barrier to capture without light. Any error in DD-RSH-CAM's gap passes into these energies. Stiff modes rule the phonons' mean energy, so the Huang–Rhys factor is a lower bound. This isn't the light of a transition within Pd's own d or f shells, which wasn't calculated. This hybrid's light, as it's calculated here, wasn't checked against measurement.", "Where Pd has a partly filled d or f shell, its levels are less sure, since its starting structures and spins come from semilocal functionals, and a hybrid too can misplace such a shell.", "In our tests on oxides of Zn, Cd or main-group metals, DD-RSH-CAM's gap was usually wider than the measured one, in nine of them by 0.7 eV on average. So this gap may be too wide, and levels may lie nearer one edge or both than is given.", "The search can miss holes that are trapped on separate anions, and the hybrid was given a further start for them only where its notes say so, on one choice of atoms. So a state with several holes may lie lower than any here, by some tenths of an eV or more, which would move or add levels on the valence band's side.", "No charge more positive than +3 was calculated, though it may reach one, so a level may be missing, and the formation energy too high."]}, "run_times": ["HSE06 single point, with a search for lower states, in our DFT code, 2 runs (80 atoms): 205 to 1,536 s each on 8 vCPUs (AMD EPYC, Intel Xeon).", "HSE06 relaxation, with a search for lower states, in our DFT code, 12 runs (80 atoms): 130 to 4,342 s each on 8 vCPUs (AMD EPYC, Intel Xeon).", "HSE06 band edges of the host in our DFT code (80 atoms): 66 s on 16 vCPUs (AMD EPYC).", "HSE06 relaxation of the host's own cell in our DFT code (80 atoms): 94 s on 8 vCPUs (AMD EPYC).", "HSE06 band edges of the host in our DFT code (80 atoms): 434 s on 8 vCPUs (Intel Xeon).", "DD-RSH-CAM single point, with a search for lower states, in our DFT code, 2 runs (80 atoms): 325 to 933 s each on 8 vCPUs (AMD EPYC, Intel Xeon).", "DD-RSH-CAM relaxation, with a search for lower states, in our DFT code, 11 runs (80 atoms): 237 to 18,270 s each on 8 vCPUs (AMD EPYC, Intel Xeon).", "DD-RSH-CAM band edges of the host in our DFT code (80 atoms): 80 s on 16 vCPUs (AMD EPYC).", "DD-RSH-CAM relaxation of the host's own cell in our DFT code (80 atoms): 570 s on 8 vCPUs (Intel Xeon).", "DD-RSH-CAM band edges of the host in our DFT code (80 atoms): 540 s on 8 vCPUs (Intel Xeon).", "HSE06 single point of a reference in our DFT code, 2 runs (1 atoms): 11 to 21 s each on 8 vCPUs (AMD EPYC).", "r²SCAN single point, with a search for lower states, in our DFT code, 6 runs (80 atoms): 48 to 624 s each on 8 vCPUs (AMD EPYC, Intel Xeon).", "r²SCAN single point of a reference in our DFT code, 2 runs (1 atoms): 3 s each on 8 vCPUs (AMD EPYC).", "G₀W₀ of the host in our DFT code (80 atoms): 156 s on 16 vCPUs (Intel Xeon).", "G₀W₀ of a doped supercell in our DFT code, 2 runs (80 atoms): 53 to 64 s each on 16 vCPUs (AMD EPYC)."]}